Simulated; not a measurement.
{"formula": "C14H24CuN2O10S4", "space_group": "P-1", "property": "band gap and magnetic moments under pressure", "method": {"name": "r²SCAN+rVV10, from cells of slightly less and more volume with the shape and atoms relaxed, at 0 K", "program": "dft", "known_error": "In our tests of r²SCAN on nine mostly stiff crystals without moments, the gap's dE/d ln V was on average 1.0 eV from the measured one and its dE/dP 7 meV per GPa, though a soft crystal's error per GPa can be many times that, and those tests say nothing of a magnet's slopes."}, "notes": ["Its molecules, chains or layers are only weakly bound to one another, so the modulus, and any slope per GPa, is rough.", "The remaining notes are on the crystal's structure and ground state.", "r²SCAN binds monovalent Cu in oxides too weakly against divalent Cu and the metal, by about 0.1 eV for each Cu atom in our test against measurement. So it makes Cu₂O unstable against CuO and Cu, though the real one is stable.", "Without a U, the gap in r²SCAN+rVV10 of a compound with moments on an open d shell can be several times too narrow.", "r²SCAN+rVV10 can choose the wrong magnetic order, or give one to a crystal that really has none."], "caution": "Some of these results are doubtful; see the notes after them.", "values": {"gap_slope_with_pressure_meV_per_GPa": -9.7, "gap_slope_with_log_volume_eV": 0.15, "least_direct_gap_slope_with_log_volume_eV": 0.1, "log_moment_slope_with_log_volume": null, "hydrostatic_bulk_modulus_GPa": 15.7}, "structure": {"cell": {"a": 7.305, "b": 7.693, "c": 10.25, "alpha": 70.98, "beta": 83.41, "gamma": 77.27}, "sites": [["N", "2i", 0.0942, 0.1808, 0.0647], ["H", "2i", 0.0586, 0.5072, 0.7635], ["H", "2i", 0.0636, 0.8807, 0.3603], ["H", "2i", 0.0865, 0.2247, 0.5013], ["H", "2i", 0.1689, 0.7197, 0.8599], ["H", "2i", 0.1477, -0.0242, 0.5918], ["H", "2i", 0.2697, 0.6274, 0.5124], ["H", "2i", 0.365, 0.0969, -0.003], ["H", "2i", 0.3518, 0.6031, 0.6513], ["H", "2i", 0.4464, 0.2252, 0.5467], ["H", "2i", 0.4643, -0.0206, 0.6406], ["H", "2i", 0.5001, 0.3043, 0.0857], ["H", "2i", 0.53, 0.1358, 0.7171], ["Cu", "1a", 0, 0, 0], ["C", "2i", 0.0225, 0.7094, 0.8702], ["C", "2i", 0.04, 0.4092, 0.183], ["C", "2i", 0.0815, 0.1141, 0.6], ["C", "2i", 0.23, 0.4159, 0.1672], ["C", "2i", 0.2772, 0.1875, 0.0504], ["C", "2i", 0.3514, 0.3035, 0.1], ["C", "2i", 0.4356, 0.1214, 0.6479], ["O", "2i", 0.2054, 0.006, 0.8543], ["O", "2i", 0.213, 0.7586, 0.1601], ["O", "2i", 0.2562, 0.5109, 0.3814], ["O", "2i", 0.2715, 0.6919, 0.5794], ["O", "2i", 0.514, 0.5434, 0.2053], ["S", "2i", 0.2026, 0.1695, 0.7181], ["S", "2i", 0.3111, 0.5702, 0.2343]], "relaxed_in": "r²SCAN+rVV10", "starting_structure": "a measured one from the Crystallography Open Database"}, "ground_state": {"method": "r²SCAN+rVV10", "program": "dft", "energy_above_hull_meV_per_atom": 219, "band_gap_eV": 1.79, "magnetic_order": "ferromagnetic", "kind_of_order_is_decided_in_this_method": false}, "notes_on_the_results": {"notes": ["With 2% less and more volume (steps of 0.02 in ln V), and the shape and atoms relaxed, in the same magnetic order, the pressure changes by +0.34 and −0.28 GPa, which is a bulk modulus of 15.7 GPa. Each 1% of volume changes a by 0.67%, b by 0.29% and c by −0.15%, and the angles too.", "The r²SCAN+rVV10 gap changes by −3 meV when squeezed and by +3 meV when stretched, so dE/d ln V is 0.15 eV and dE/dP is −9.7 meV per GPa.", "The least direct gap changes by −2 meV when squeezed and by +2 meV when stretched, so its dE/d ln V is 0.10 eV and its dE/dP is −6.3 meV per GPa.", "The moments are too weak for a slope, at 0.022 μB per atom. From the squeezed cell to the stretched one, the integral of the spin density's size is 0.022, 0.022 and 0.022 μB per atom.", "A slope of under 1 eV in the volume is within the method's error, so even its sign is unsure.", "The remaining notes are on the crystal's structure and ground state.", "Its volume ends 6% smaller than in the measured structure from which it began. The calculation leaves out thermal and zero-point expansion.", "The magnetic order is undecided, since the lowest states are too close to rank with confidence. The spins lie 7.3 Å or more apart and hardly couple, so they would be paramagnetic at all but the lowest temperatures.", "The gap depends on the order: in r²SCAN+rVV10 and on the same k-points, another state, with opposed spins and no net moment, has a gap that is 0.06 eV wider."]}, "run_times": {"this_property": ["r²SCAN+rVV10 relaxation in a fixed cell, 11 runs (55 atoms, 90 k-points, spin-polarised): from 54 s (1 step) to 3.5 min (10 steps) on 16 vCPUs (AMD EPYC), summing to 28 min.", "r²SCAN+rVV10 single point with band energies, 3 runs (55 atoms, 90 k-points, spin-polarised): from 59 s (bands at 56 k-points) to 72 s (bands at 83 k-points) on 16 vCPUs (AMD EPYC), summing to 3.3 min.", "Together these used 8.4 vCPU-hours."]}}